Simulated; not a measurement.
{"formula": "Sr2I3Br", "space_group": "C2/m", "property": "effective masses", "method": {"name": "r²SCAN+rVV10 without spin–orbit coupling or phonons, as the bare bands' conductivity masses, averaged over each edge's carriers at 300 K", "program": "The DFT code and BoltzTraP2 26.3.1", "known_error": "In our tests against HSE06 with spin–orbit coupling, r²SCAN's mean masses were 8% off for the electrons of 12 semiconductors and 13% off for the holes of nine, which were mostly too light."}, "notes": ["A carrier's mass is the harmonic mean over directions.", "The distance to the next band is the least at one k-point, among the states within 0.1 eV of the edge.", "Spin–orbit coupling on its heavy atoms can change the masses markedly.", "Coordinates of k are in the reciprocal axes of the conventional cell.", "The remaining notes are on the crystal's structure and ground state.", "The gap of a halide in r²SCAN+rVV10 is typically 25 to 35% too narrow, by our tests.", "With spin–orbit coupling a gap in r²SCAN+rVV10 is usually too narrow, so it needn't be nearer the real one than the gap without."], "values": {"electron_mass_mₑ": 0.86, "electron_masses_by_direction_mₑ": {"along b": 0.5, "at 17° from [10−1]": 1.1, "at 8° from [101]": 1.7}, "electron_density_of_states_mass_mₑ": 0.91, "effective_density_of_conduction_states_at_300_K_per_cm3": 2.2e+19, "conduction_bottom_at": "zone-boundary point k = (1, 0, 0)", "distance_to_the_next_conduction_band_eV": 0.38, "hole_mass_mₑ": 2.6, "hole_masses_by_direction_mₑ": {"along b": 1.9, "normal to the bc plane": 2.0, "along c": 7.4}, "hole_density_of_states_mass_mₑ": 3.3, "effective_density_of_valence_states_at_300_K_per_cm3": 1.5e+20, "valence_top_at": "Γ", "distance_to_the_next_valence_band_eV": 0.02}, "structure": {"cell": {"a": 18.447, "b": 4.862, "c": 12.352, "beta": 116.01}, "sites": [["Sr", "4i", 0.112, 0, 0.4258], ["Sr", "4i", 0.357, 0, 0.1696], ["I", "4i", 0.1577, 0, 0.0188], ["I", "4i", 0.2796, 0, 0.3857], ["I", "4i", 0.4471, 0, 0.7732], ["Br", "4i", 0.0734, 0, 0.6546]], "relaxed_in": "r²SCAN+rVV10", "starting_structure": "a calculated one from the Alexandria database"}, "ground_state": {"method": "r²SCAN+rVV10", "program": "dft", "energy_above_hull_meV_per_atom": 25, "magnetic_order": "none"}, "run_times": {"this_property": ["r²SCAN+rVV10 single point with band energies, 6 runs (12 atoms, 24 k-points): from 12 s (bands at 35 k-points) to 52 s (bands at 320 k-points) on 16 vCPUs (Intel Xeon), summing to 3.7 min.", "BoltzTraP2, band interpolation and Boltzmann transport (12 atoms, 8 bands, 604 irreducible k-points): 19 s on 4 vCPUs (AMD EPYC).", "Together these used 61 vCPU-minutes."]}}